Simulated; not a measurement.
{"formula": "SrCa2Ga3", "space_group": "Cmmm", "property": "Bader charges", "method": {"name": "r²SCAN, with Bader's analysis of the density", "program": "our DFT code", "known_error": "In our tests on over 100 crystals, our DFT code's and VASP's mean charges of an element differed by 0.01 e in the median, and by about 0.3 e at most, in perchlorates, where our DFT code's match a calculation with all the electrons."}, "notes": ["Sites are numbered by element in the order of the structure's list, and are given only where an element's atoms differ by 0.05 e or more.", "A Bader charge is not an oxidation state: in a salt it's usually smaller, and in an alloy it also counts how the atoms share the space.", "Our own script averages the atoms' charges, and gives any maximum of the density on a bond between two like atoms of a non-metal or metalloid to those atoms.", "Electrons between the atoms, as in an electride, count as an atom's unless the density has a maximum there."], "structure": {"cell": {"a": 5.259, "b": 15.811, "c": 3.741}, "sites": [["Sr", "2a", 0, 0, 0], ["Ca", "4i", 0, 0.3344, 0], ["Ga", "2c", 0.5, 0, 0.5], ["Ga", "4j", 0, 0.1746, 0.5]], "relaxed_in": "r²SCAN", "starting_structure": "a calculated one from the Alexandria database"}, "values": {"mean_charges_e": {"Sr": 1.24, "Ca": 1.31, "Ga": -1.29}, "charges_of_unlike_sites_e": {"Ga1": -1.34, "Ga2": -1.27}, "mean_basin_volumes_Å3": {"Sr": 20.0, "Ca": 15.2, "Ga": 35.0}}, "ground_state": {"method": "r²SCAN", "program": "our DFT code", "energy_above_hull_meV_per_atom": 91, "magnetic_order": "none"}, "run_times": {"this_property": ["Our DFT code, r²SCAN single point with Bader charges (6 atoms, 560 k-points): 17 s on 4 vCPUs (AMD EPYC)."]}}